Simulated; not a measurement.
{"formula": "Ni9Al2Te", "space_group": "P4/mmm", "property": "magnetic ground state among collinear orders", "method": {"name": "r²SCAN", "program": "dft", "known_error": "On metals of V to Ni other than oxides and halides in our tests, it told rightly whether a magnet has a net moment or is an antiferromagnet in 82 of 96, made strong magnets' net moments 14% too large on average, and gave moments to 13 of 22 that have no magnetic order. Its competing phases and elements may have used any of our builds. Put on one zero, their energies agreed within 0.13 meV per atom in nine of ten, but about one magnetic run in fifty ended in another state."}, "notes": ["The moments are spins alone, and a site's is that within a sphere whose radius is about 0.4 of its atom's shortest bond.", "A label such as Ni2 counts that element's sites, in the structure's order.", "The values with spin–orbit coupling rest on a further run, with no atom moved and the spins started along c. All the others leave it out.", "Moments that are too large can reverse the polarisation's sign, as they do in iron.", "In our tests r²SCAN made most magnetic metals' net moments too large, a few by over half. A weak moment can be several times too large, and even a large one may not be real."], "caution": "Some of these results are doubtful; see the notes after them.", "structure": {"cell": {"a": 3.594, "c": 10.742}, "sites": [["Ni", "1a", 0, 0, 0], ["Ni", "2e", 0, 0.5, 0.5], ["Ni", "2g", 0, 0, 0.3386], ["Ni", "4i", 0, 0.5, 0.1787], ["Al", "2h", 0.5, 0.5, 0.3423], ["Te", "1c", 0.5, 0.5, 0]], "relaxed_in": "r²SCAN", "starting_structure": "a calculated one from the Alexandria database"}, "values": {"magnetic_order": "ferromagnetic", "kind_of_order_is_decided_in_this_method": false, "net_moment_μB_per_formula_unit": 1.85, "magnetisation_T": 0.16, "site_moments_μB": {"Ni2": 0.28, "Ni3": 0.31, "Ni4": 0.25}, "spin_polarisation_at_fermi_level_percent": -38, "with_spin_orbit": {"sizes_of_spin_moments_μB": {"Ni": {"from": 0.02, "to": 0.32}}, "net_spin_moment_μB_per_formula_unit": 1.95}, "without_it_on_the_same_k_points": {"sizes_of_spin_moments_μB": {"Ni": {"from": 0.02, "to": 0.32}}, "net_spin_moment_μB_per_formula_unit": 1.98}, "list_of_orders": [{"order": "parallel spins", "energy_meV_per_magnetic_atom": 0}, {"order": "spins opposed in none of the Ni3–Ni3 pairs at 3.47 Å, all of the Ni4–Ni4 pairs at 3.84 Å and all of the bridged Ni4–Ni4 pairs at 5.26 Å", "energy_meV_per_magnetic_atom": 0.8}, {"order": "spins opposed in all of the Ni3–Ni3 pairs at 3.47 Å, all of the Ni4–Ni4 pairs at 3.84 Å and all of the bridged Ni4–Ni4 pairs at 5.26 Å (0.2 μB on only 3/4 of the Ni)", "energy_meV_per_magnetic_atom": 8.1}]}, "ground_state": {"method": "r²SCAN", "program": "dft", "energy_above_hull_meV_per_atom": 75}, "notes_on_the_results": {"notes": ["By their coarse meshes of k-points, the list's energies can be several meV off.", "The polarisation is averaged over about 0.1 eV, and is negative since it favours the minority spin.", "The magnetic order is undecided, since the lowest states are too close to rank with confidence. One of them has opposed spins and no net moment, and the values are for another. The pairs that Te bridges at over 140° are Ni–Te–Ni at 5.26 Å (180°). DFT often gives a metal weak moments that the real one lacks, so this one's may not be real.", "This is the lowest state found from 21 collinear starts. The list's distances and energies, per magnetic atom, are from rougher runs with fewer k-points, on the structure relaxed from parallel spins. With the full k-points, and relaxed only where that promised a gain, the best other state lies 0.8 meV per magnetic atom higher. The list leaves out further states, from +8.1 up. The atoms that count as magnetic here are 8/9 of the Ni."]}}